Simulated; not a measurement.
{"formula": "Ca3Al2P4", "space_group": "C2/c", "property": "point defect", "of": {"defect": "C on P's site", "site": ["P", "8f", 0.1558, 0.0859, 0.9359]}, "method": {"name": "r²SCAN supercell at one k-point, searched from several starting structures in PBEsol, corrected for its size, and set against HSE06's band edges", "program": "VASP 6.6.1, with our DFT code for the band edges and the permittivity, and pydefect 0.10.1 for the correction", "known_error": "Twenty-four acceptors' levels were 0.26 eV from measured ones on average, and mostly too deep; formation energies were 0.5 eV off for Schottky and Frenkel pairs, nearly all in halides, and a like calculation of neutral oxygen vacancies was 0.8 eV off."}, "notes": ["The remaining notes are on the crystal's structure and ground state.", "The gap in r²SCAN is typically 20 to 30% too narrow, by our tests."], "caution": "Some of these results are doubtful; see the notes after them.", "structure": {"cell": {"a": 12.631, "b": 9.821, "c": 6.46, "beta": 90.39}, "sites": [["Ca", "4e", 0, 0.0986, 0.25], ["Ca", "8f", 0.1206, 0.3708, 0.972], ["Al", "8f", 0.2037, 0.124, 0.5892], ["P", "8f", 0.1136, 0.3281, 0.4765], ["P", "8f", 0.1558, 0.0859, 0.9359]], "relaxed_in": "r²SCAN", "starting_structure": "a calculated one from the Materials Project"}, "values": {"host_band_gap_eV": 1.93, "stable_charges": [0, -1], "transition_levels": [{"charges": "0/-1", "above_valence_band_eV": 0.33, "below_conduction_band_eV": 1.6}], "formation_energy_with_fermi_level_at_valence_band_top_eV": {"+1": 2.81, "0": 2.11, "-1": 2.44}, "formation_energy_with_fermi_level_in_mid_gap_eV": 1.48, "growth_for_these_energies": {"favours_the_defect": "most", "chemical_potentials_from_elements_at_0_K_eV": {"C": 0.0, "P": -1.42}, "in_equilibrium_with": ["elemental C", "solid Ca₃AlP₃ (structure by analogy)", "solid Al₄C₃ from the Materials Project"]}, "unpaired_electrons": {"0": 1, "-1": 0}, "capture_of_a_carrier": {"charge_before": 0, "captures": "electron", "zero_phonon_line_eV": 1.6, "relaxation_energy_eV": 0.44, "mean_phonon_energy_meV": 37, "huang_rhys_factor": 11.8, "classical_barrier_to_nonradiative_capture_eV": 0.76, "emission_peak_if_radiative_eV": 1.16, "emission_width_at_300_K_eV": 0.38}}, "ground_state": {"method": "r²SCAN", "program": "our DFT code", "energy_above_hull_meV_per_atom": 0, "magnetic_order": "none"}, "notes_on_the_results": {"notes": ["Charges from +1 to −1 were calculated, in a supercell of 54 atoms whose images lie 9.8 Å apart. There, at one mean-value k-point, away from Γ, VASP relaxed ten defect structures with PBEsol, and then, with r²SCAN, the best at each charge that the defect held. A relaxation stops, often at its first step in the second functional, once it is predicted to gain under 4 meV more in the first or 8 meV in the second, and that gain is counted. One that runs out of steps may have up to 50 meV left. The size correction (after Kumagai and Oba) uses a static permittivity of 14 to 22 by axis. Of two sites it is on the one that is lowest at a charge of −1, by 0.66 eV in PBEsol. Its other charges were started only there, and on another site its levels may differ.", "Aligned by the mean electrostatic potential, HSE06's valence-band top lies 0.26 eV below r²SCAN's, and its conduction-band bottom 0.11 eV above r²SCAN's, whose gap is 1.56 eV with the supercell's settings. Unless it is said below, a deep level stays put while those edges move, so its depth changes by that edge's shift.", "At a charge of −1, it has 2 Al at 1.98 Å and 4 Ca at 2.62 to 2.78 Å, where P had 2 Al at 2.36 Å and 4 Ca at 2.84 to 2.93 Å. At a charge of 0, with one unpaired electron and 63% of the atoms' spin on one C, it has 2 Al at 2.02 Å and 4 Ca at 2.78 to 2.88 Å, where P had 2 Al at 2.36 Å and 4 Ca at 2.84 to 2.93 Å.", "At a charge of 0 the defect can capture an electron from the conduction-band bottom, which frees 1.60 eV. The atoms then move, by 2.1 amu^½ Å in mass-weighted distance, and give 0.44 eV to phonons, so the emission peaks at 1.16 eV. Of that relaxation, 0.11 eV is the correction for the cell's size, mostly for the ions' polarisation beyond it. The motion and its forces are only those within the cell. By the forces that set off that motion, the phonons' mean energy is 37 meV, and so the Huang–Rhys factor is 12. That makes the band 0.30 eV wide at half its height in the cold, and 0.38 eV at 300 K. The two states' parabolas cross 0.76 eV up, which is the classical barrier to capture without light. Any error in HSE06's gap passes into these energies. Stiff modes rule the phonons' mean energy, so the Huang–Rhys factor is a lower bound. In our tests in GaN, this method's emission peaks were 0.15 to 0.9 eV too low.", "At a charge of +1, where it isn't stable, the last carriers may be the band's own, which only so small a cell holds near the defect. Only the nearest neighbours are listed, so longer bonds may be left out."]}, "run_times": {"this_property": ["Our DFT code, r²SCAN single point (18 atoms, 24 k-points): 9 s on 4 vCPUs (Intel Xeon Platinum 8375C).", "Our DFT code, HSE06 single point with band energies (18 atoms, 36 k-points, bands at 1 k-point): 3.3 min on 16 vCPUs (AMD EPYC).", "Our DFT code, r²SCAN single point with band energies (18 atoms, 50 k-points, bands at 4 k-points): 17 s on 4 vCPUs (Intel Xeon 6975P-C).", "Our DFT code, r²SCAN DFPT Γ-point phonons, permittivity and Born charges with their ground state (18 atoms, 48 k-points, further k-points of its own for the field's response): 5.5 min on 4 vCPUs (Intel Xeon 6975P-C).", "pydefect, finite-size charge corrections, 19 runs: 2 to 4 s each on 4 vCPUs (AMD EPYC), summing to 57 s.", "Its runs, timed or not, include those on the perfect crystal, and any on an element, but not those behind its hull of competing phases."]}}